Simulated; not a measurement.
{"formula": "Sr2NbWN5", "space_group": "Cmc2_1", "property": "electronic permittivity and Born charges", "method": {"name": "HSE06 perturbation theory, with the ions held, on the structure from r²SCAN", "program": "dft", "known_error": "In our tests of HSE06 on 19 crystals without moments, the electronic permittivity was typically 2% from the measured one, and at worst 35% too low."}, "notes": ["The indices and the reflectance, at normal incidence, hold well below the gap and above the vibrations, and the polarisability is by Clausius and Mossotti's relation. A single permittivity is a mean over directions, and the single index and the reflectance follow from the mean electronic permittivity. The principal indices are listed lowest first, and the birefringence is their spread.", "Tensors have x along a and y in the plane of a and b, and a Born tensor is that of the atom at its site's listed position, with a row for each direction of the field. An element's sites are numbered in the structure's order.", "The structure's stability wasn't tested in HSE06.", "The values leave out spin–orbit coupling.", "The remaining notes are on the crystal's structure and ground state.", "The gap in r²SCAN is typically 20 to 30% too narrow, by our tests."], "values": {"electronic_permittivity": 5.88, "refractive_index": 2.42, "principal_refractive_indices": [2.166, 2.405, 2.675], "birefringence": 0.509, "reflectance_below_the_gap": 0.173, "electronic_polarisability_Å3_per_formula_unit": 20.1, "electronic_permittivity_tensor": [[7.16, 0, 0], [0, 5.78, 0], [0, 0, 4.69]], "born_charges_e": [{"site": "Sr1", "mean": 2.48, "tensor": [[2.2, 0, 0], [0, 2.3, 0.48], [0, 0.64, 2.96]]}, {"site": "Sr2", "mean": 2.75, "tensor": [[2.32, 0, 0], [0, 3.16, -0.45], [0, 0.4, 2.77]]}, {"site": "Nb", "mean": 4.64, "tensor": [[7.64, 0, 0], [0, 3.76, -0.39], [0, -0.07, 2.51]]}, {"site": "W", "mean": 4.27, "tensor": [[5.81, 0, 0], [0, 4.64, 0.57], [0, 0.9, 2.36]]}, {"site": "N1", "mean": -3.15, "tensor": [[-5.73, 0, 0], [0, -2.2, -0.43], [0, -0.37, -1.51]]}, {"site": "N2", "mean": -3.45, "tensor": [[-6.17, 0, 0], [0, -1.37, 0.04], [0, 0.04, -2.81]]}, {"site": "N3", "mean": -2.51, "tensor": [[-2.53, 0, 0], [0, -3.41, -0.16], [0, -0.54, -1.61]]}, {"site": "N4", "mean": -2.67, "tensor": [[-1.92, 0, 0], [0, -4.16, -0.55], [0, -0.32, -1.94]]}, {"site": "N5", "mean": -2.35, "tensor": [[-1.6, 0, 0], [0, -2.72, 1.03], [0, 0.72, -2.73]]}]}, "structure": {"cell": {"a": 3.335, "b": 14.776, "c": 11.016}, "sites": [["Sr", "4a", 0, 0.1086, 0], ["Sr", "4a", 0, 0.1392, 0.3519], ["Nb", "4a", 0, 0.219, 0.6348], ["W", "4a", 0, 0.4452, 0.234], ["N", "4a", 0, 0.0349, 0.6513], ["N", "4a", 0, 0.2889, 0.0277], ["N", "4a", 0, 0.3236, 0.2775], ["N", "4a", 0, 0.3397, 0.6684], ["N", "4a", 0, 0.4977, 0.8769]], "relaxed_in": "r²SCAN", "starting_structure": "a calculated one from the Alexandria database"}, "ground_state": {"method": "r²SCAN", "program": "dft", "energy_above_hull_meV_per_atom": 21, "magnetic_order": "none"}, "run_times": {"this_property": ["HSE06 single point (18 atoms, 20 k-points): 37 s on 16 vCPUs (Intel Xeon).", "HSE06 DFPT permittivity and Born charges with their ground state (18 atoms, 20 k-points, further k-points of its own for the field's response): 2.7 min on 16 vCPUs (Intel Xeon).", "Together these used 53 vCPU-minutes."]}}